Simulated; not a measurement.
{"formula": "RhSnS", "space_group": "P2_1/c", "property": "lattice thermal conductivity", "of": {"temperature_K": 300}, "method": {"name": "the phonons' Boltzmann equation with three-phonon, four-phonon and isotope scattering, and wave-like tunnelling between branches, on forces from r²SCAN", "program": "The DFT code, phono3py 4.13 and FourPhonon 1.3, with our own scripts for the force constants", "known_error": "In our test of r²SCAN near 300 K on 44 crystals that are bonded in three dimensions, it lay typically 13% above single crystals' measured values and 50% above polycrystals', and one in ten was off by a factor of 2."}, "notes": ["The conductivity is a mean over directions, for the perfect lattice as it is at 0 K, whether or not that survives to this temperature.", "The force constants were fitted to the forces in 118 randomly displaced supercells, without the long-range forces of Born charges, for which the crystal's gap in r²SCAN is too narrow.", "The strongest bonds set the cubic forces' share, which says little of a loosely held atom.", "The carriers' medians are weighted by the heat that each mode carries, and that of the free path needn't be the product of the other two. These medians follow whichever modes still carry the heat, so more scattering can raise them.", "Branches are counted from the lowest at each wavevector.", "The phonons' mesh has 729 wavevectors, and a listed mode's share of the heat is that of all its equivalent wavevectors together. The modes nearest Γ also stand for the longer waves that the mesh misses, so their shares, and those of the lowest frequencies, depend on the mesh.", "Tunnelling between branches is in the conductivity, and is left out of the shares of the heat and of the medians.", "The grains' walls are taken to scatter every phonon. The values by axis within one grain include tunnelling.", "The crystal is taken as perfectly ordered, and any mixing of its elements on one kind of site, as in a solid solution, would usually lower the conductivity, and greatly if their masses differ widely.", "Wavevectors q are in the reciprocal axes of the conventional cell.", "The values leave out spin–orbit coupling."], "caution": "The crystal's structure or ground state is in some doubt; see the notes after the results.", "values": {"conductivity_W_per_m_K": 14, "conductivity_by_axis_W_per_m_K": {"a": 15, "b": 14, "c": 14}, "principal_conductivities_W_per_m_K": [14, 14, 15], "isotopically_pure_conductivity_W_per_m_K": 14, "conductivity_in_100_nm_grains_W_per_m_K": 6.3, "conductivity_by_axis_within_one_100_nm_grain_W_per_m_K": {"a": 6.2, "b": 6.5, "c": 6.2}, "frequency_below_which_heat_is_carried_in_100_nm_grains_cm-1": {"50%": 74, "90%": 133}, "percent_of_heat_by_the_lowest_three_branches_in_100_nm_grains": 72, "lattice_thermal_diffusivity_mm2_per_s": 7.0, "isochoric_heat_capacity_MJ_per_m3_K": 2.02, "heat_carriers": {"median_free_path_nm": 130, "median_speed_km_per_s": 2.8, "median_lifetime_ps": 39, "percent_of_heat_capacity_that_carries_half_the_heat": 0.86}, "frequency_below_which_heat_is_carried_cm-1": {"50%": 55, "90%": 107}, "percent_of_heat_by_frequency_cm-1": {"0 to 20": 7, "20 to 40": 26, "40 to 60": 21, "60 to 80": 25, "80 to 100": 10, "100 to 120": 4, "120 to 140": 3, "over 140": 4}, "percent_of_heat_by_branch": {"1": 37, "2": 24, "3": 26, "4": 2, "5": 2, "6": 1, "7 to 36": 9}, "modes_that_carry_the_most_heat": [{"branch": 3, "at": "q = (1/9, 0, −1/9)", "equivalent_wavevectors": 2, "frequency_cm-1": 36, "speed_km_per_s": 4.9, "lifetime_ps": 190, "percent_of_heat": 3.2}, {"branch": 3, "at": "q = (0, 0, 1/9)", "equivalent_wavevectors": 2, "frequency_cm-1": 35, "speed_km_per_s": 5.4, "lifetime_ps": 100, "percent_of_heat": 1.9}, {"branch": 3, "at": "q = (0, 1/9, 0)", "equivalent_wavevectors": 2, "frequency_cm-1": 34, "speed_km_per_s": 5.6, "lifetime_ps": 92, "percent_of_heat": 1.9}, {"branch": 3, "at": "q = (1/9, 0, 0)", "equivalent_wavevectors": 2, "frequency_cm-1": 36, "speed_km_per_s": 5.5, "lifetime_ps": 91, "percent_of_heat": 1.8}, {"branch": 1, "at": "q = (0, 0, 1/9)", "equivalent_wavevectors": 2, "frequency_cm-1": 18, "speed_km_per_s": 3.1, "lifetime_ps": 280, "percent_of_heat": 1.8}, {"branch": 1, "at": "q = (1/9, 1/9, −1/9)", "equivalent_wavevectors": 4, "frequency_cm-1": 27, "speed_km_per_s": 2.9, "lifetime_ps": 180, "percent_of_heat": 1.7}, {"branch": 1, "at": "q = (1/9, 0, 0)", "equivalent_wavevectors": 2, "frequency_cm-1": 17, "speed_km_per_s": 2.7, "lifetime_ps": 340, "percent_of_heat": 1.7}, {"branch": 1, "at": "q = (0, 1/9, 0)", "equivalent_wavevectors": 2, "frequency_cm-1": 16, "speed_km_per_s": 2.8, "lifetime_ps": 340, "percent_of_heat": 1.7}], "heat_capacity_weighted_anharmonic_linewidth_percent_of_frequency": 0.66, "cubic_forces_at_classical_thermal_displacements_percent_of_harmonic": 16, "four_phonon_percent_of_heat_carrying_phonons_scattering": 2, "tunnelling_percent_of_conductivity": 1}, "structure": {"cell": {"a": 6.234, "b": 6.208, "c": 6.264, "beta": 111.93}, "sites": [["Rh", "4e", 0.2024, 0.0128, 0.1945], ["Sn", "4e", 0.3516, 0.6319, 0.1272], ["S", "4e", 0.1499, 0.1313, 0.8186]], "relaxed_in": "r²SCAN", "starting_structure": "a calculated one from the Alexandria database"}, "ground_state": {"method": "r²SCAN", "program": "dft", "energy_above_hull_meV_per_atom": 0, "magnetic_order": "none"}, "notes_on_the_results": {"notes": ["The direction of the lowest principal value lies 32° from the normal to a and b.", "The conductivity would be 3% higher without four-phonon scattering, and 1% lower in the relaxation-time approximation.", "Our own correction for the longest sound waves, which phono3py's mesh samples poorly, gives 13% of the conductivity.", "By the fitted force constants, the lowest optical mode at Γ is 89 cm⁻¹, with 81% of its kinetic energy on Sn and 12% on Rh; and the lowest mode of the waves that double the cell, at q = (1/2, 0, 0), is 61 cm⁻¹, moving the atoms mostly along c, with 46% of its kinetic energy on Sn, 39% on Rh and 15% on S. A mode can be low because its atoms are heavy, so these shares needn't show which atom is held most loosely.", "A separate calculation of its harmonic spectrum, by frozen waves, found no imaginary mode at its own wavevectors.", "The remaining notes are on the crystal's structure and ground state.", "In r²SCAN, a gap as narrow as this crystal's is often half the real one, or less."]}, "run_times": {"this_property": ["Drawing of randomly displaced supercells: 2 s on 4 vCPUs (Intel Xeon).", "r²SCAN single point, 122 runs: from 8 s (36 atoms, 3×3×3 k-mesh) to 2.2 min (60 atoms, 18 k-points) on 16 vCPUs, summing to 70 min.", "phono3py and FourPhonon, phonon Boltzmann transport with three-phonon scattering and randomly sampled four-phonon processes, after a fit of force constants to given forces (12 atoms, 729 three-phonon q-points): 5.4 min on 16 vCPUs (AMD EPYC).", "Together these used 20 vCPU-hours."]}}